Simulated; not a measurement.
{"formula": "BaAl2O4", "space_group": "P6_3", "property": "point defect", "of": {"defect": "interstitial H"}, "method": {"name": "DD-RSH-CAM supercell at one k-point, with the atoms held where r²SCAN left them after a search in PBEsol, and corrected for its size", "program": "VASP 6.6.1, with our DFT code for the band gap and the permittivities, and pydefect 0.10.1 for the correction", "known_error": "Hydrogen's levels were 0.13 eV from measured ones on average in eight semiconductors, though in wide gaps it came out deep where a shallow state is also seen."}, "notes": ["Charges from +1 to −1 were calculated, in a supercell of 112 atoms whose images lie 10.5 Å apart. There, at one mean-value k-point, away from Γ, VASP relaxed eleven defect structures with PBEsol, and then, with r²SCAN, the best at each charge that the defect held. A relaxation stops, often at its first step in the second functional, once it is predicted to gain under 4 meV more in the first or 8 meV in the second, and that gain is counted. One that runs out of steps may have up to 50 meV left. The size correction (after Kumagai and Oba) uses a static permittivity of 10.6 to 10.8 by axis.", "Only its likeliest places were calculated, so a lower one may have been missed. Only the nearest neighbours are listed, so longer bonds may be left out.", "In our tests on nine oxides of Zn, Cd or main-group metals, DD-RSH-CAM's gap was always wider than the measured one, by 0.7 eV on average. So this gap may be too wide, and levels may lie nearer one edge or both than is given.", "The remaining notes are on the crystal's structure and ground state.", "The gap in r²SCAN is typically 20 to 30% too narrow, by our tests."], "caution": "Some of these results are doubtful; see the notes after them.", "values": {"host_band_gap_eV": 8.04, "stable_charges": [1, -1], "transition_levels": [{"charges": "+1/-1", "above_valence_band_eV": 5.52, "below_conduction_band_eV": 2.52}]}, "structure": {"cell": {"a": 10.458, "c": 8.789}, "sites": [["Ba", "2a", 0, 0, 0], ["Ba", "6c", 0.0077, 0.5009, 0.0121], ["Al", "2b", "1/3", "2/3", 0.2018], ["Al", "2b", "1/3", "2/3", 0.8009], ["Al", "6c", 0.1539, 0.3281, 0.7048], ["Al", "6c", 0.1552, 0.3311, 0.3181], ["O", "2b", "1/3", "2/3", 1.0013], ["O", "6c", -0.0031, 0.8197, 0.7342], ["O", "6c", -0.0004, 0.3136, 0.8006], ["O", "6c", 0.1112, 0.3212, 0.5114], ["O", "6c", 0.1818, 0.6846, 0.7439], ["O", "6c", 0.1792, 0.5009, 0.2565]], "relaxed_in": "r²SCAN", "starting_structure": "a measured one from the Crystallography Open Database"}, "ground_state": {"method": "r²SCAN", "program": "our DFT code", "energy_above_hull_meV_per_atom": 0, "magnetic_order": "none"}, "notes_on_the_results": {"notes": ["VASP then ran DD-RSH-CAM on three of the defect's structures and on the perfect cell, with the atoms held. Those are the states that were stable in r²SCAN or might become so, and the hybrid hasn't tested any other charge. The valence-band top is the perfect cell's highest level, moved by r²SCAN's step from its k-point to the true top, and the gap of 8.0 eV is DD-RSH-CAM's by our DFT code. DD-RSH-CAM's share of exact exchange falls from 100% at short range to 35% at long range, which is the inverse of the crystal's electronic permittivity, and is half way between at 0.4 Å.", "As the Fermi level rises through the gap, the defect's charge goes from +1 to −1. (+1/−1) lies 5.52 eV above the valence-band top and 2.52 eV below the conduction-band bottom. It takes more than one electron at once (negative U), and there the charge 0 lies 1.15 eV higher.", "Counting from the valence-band top, the study from r²SCAN's energies, in HSE06's gap of 5.8 eV, has (+1/−1) at 3.73 eV. That puts (+1/−1) 2.07 eV below HSE06's conduction-band bottom.", "At a charge of +1, it has 1 O at 0.96 Å. At a charge of −1, it has 1 Al at 1.97 Å.", "At a charge of +1 at least one starting structure didn't settle, or rearranged the whole cell, and is left out."]}, "run_times": {"this_property": ["Our DFT code, r²SCAN DFPT permittivity and Born charges with their ground state (56 atoms, 3×3×3 k-mesh, further k-points of its own for the field's response): 88 s on 16 vCPUs (AMD EPYC).", "Our DFT code, RPA@r²SCAN dielectric matrix at one q-point with its ground state (56 atoms, 1 k-point, 3,473 empty bands, 100 eV screening cutoff): 4.2 min on 16 vCPUs (AMD EPYC).", "Our DFT code, DD-RSH-CAM single point (56 atoms, 12 k-points): 2.4 min on 32 vCPUs (AMD EPYC).", "Our DFT code, DD-RSH-CAM's screened stand-in single point with band energies (56 atoms, 12 k-points, bands at 1 k-point): 2.8 min on 32 vCPUs (AMD EPYC).", "Our DFT code, r²SCAN single point (56 atoms, 3×3×3 k-mesh): 14 s on 16 vCPUs (AMD EPYC).", "Our DFT code, HSE06 single point with band energies (56 atoms, 12 k-points, bands at 1 k-point): 3.6 min on 32 vCPUs (AMD EPYC).", "Our DFT code, r²SCAN single point with band energies (56 atoms, 36 k-points, bands at 4 k-points): 24 s on 16 vCPUs (AMD EPYC).", "Our DFT code, r²SCAN DFPT Γ-point phonons, permittivity and Born charges with their ground state (56 atoms, 3×3×3 k-mesh, further k-points of its own for the field's response): 6.1 min on 16 vCPUs (AMD EPYC).", "pydefect, finite-size charge corrections, 13 runs: 2 to 5 s each on 4 vCPUs, summing to 38 s.", "Its runs, timed or not, include those on the perfect crystal, and the semilocal search for the defect's structures."]}}